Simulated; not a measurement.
{"series": "Ions by the loss of CO from M(CO)2(PH3), in the gas", "what_changes": "the central atom, M", "about": "These values are gathered from the members' own records, and the series may have further members that aren't given here. A pair of members is compared in the methods that have both. The methods disagree on it if two put it in opposite orders, each by more than any stated margin, and it's otherwise too close to tell if one is within that margin. Signs are counted likewise. A percentage is null where the mean size is within the margin. Agreement between methods doesn't show that they're right.", "quantities": [{"quantity": "the threshold at 0 K of dissociative ionisation, in eV", "methods_and_checks": ["A threshold is the least energy that an electron has to bring for the parts at rest, with no barrier or resonance calculated, and a negative one means that the step gives out energy. Single points in PySCF, in a triple-zeta basis with diffuse functions (quadruple zeta for CCSD(T)), on ωB97X-D3(BJ) structures, with a shared spin–orbit shift and, unless the value is vertical, zero-point energy. A member may never have been made. Each ion has the lowest form that any start reached. Other isomers weren't searched for, and may lie lower. The check that follows covers only the members that are marked as within it. On 16 measured thresholds of dissociative ionisation (of halomethanes, three hydrides and three carbonyls), ωB97M-V is off by a mean of 0.25 eV (2.1%), which passes the limit of 3% that was set beforehand, as do its trends."], "agreement": {"margin": 0.05, "all methods": {"on_each_pair's_order": {"agree": 4, "disagree": 6}}, "PBE0-D3(BJ) against ωB97M-V": {"on_each_pair's_order": {"agree": 8, "disagree": 1, "too_close_to_tell": 1}, "mean_difference": 0.512, "mean_absolute_difference_as_percent_of_the_mean_size": 6.2}, "r²SCAN-D4 against ωB97M-V": {"on_each_pair's_order": {"agree": 6, "disagree": 3, "too_close_to_tell": 1}, "mean_difference": 0.936, "mean_absolute_difference_as_percent_of_the_mean_size": 11.4}, "B2GP-PLYP-D3(BJ) against ωB97M-V": {"on_each_pair's_order": {"agree": 5, "disagree": 5}, "mean_difference": 1.04, "mean_absolute_difference_as_percent_of_the_mean_size": 12.7}, "CCSD(T) against ωB97M-V": {"on_each_pair's_order": {"agree": 7, "disagree": 1, "too_close_to_tell": 2}, "mean_difference": 0.466, "mean_absolute_difference_as_percent_of_the_mean_size": 5.7}}}, {"quantity": "the threshold at 0 K of dissociative attachment, with the electron on what remains, in eV"}]}